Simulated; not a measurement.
{"material": "A free film of wurtzite (P6₃mc) ZnO with (11-20) faces, 8 layers of cations thick, at its crystal's own lattice, bare", "series": ["A free film of wurtzite (P6₃mc) ZnO with (11-20) faces, at its crystal's own lattice, bare. What changes is the thickness.", "A free film of a compound in the phase wurtzite (P6₃mc) with (11-20) faces, 8 layers of cations thick, at its crystal's own lattice, bare. What changes is the compound."], "method": "Plane-wave PAW DFT in VASP 6.6.1, with static nuclei and a 600 eV cutoff, on a neutral periodic film of Zn16O16 with 14 Å of vacuum and a dipole correction. It was cut from the crystal's r²SCAN+rVV10 structure (indexed on a cell of 3.231, 3.231 and 5.200 Å at 90.0°, 90.0° and 120.0°), with a face of 5.200 × 5.596 Å at 90.0°. Energies are on a 2×3 k-mesh that is shifted off Γ. Levels are on a 4×4 one with Γ, which can miss a band's edge, and so are HSE06's energies, as differences from r²SCAN+rVV10's. One-shot HSE06 is HSE06's energy and levels on r²SCAN+rVV10's orbitals, without self-consistency. There is no vibrational energy, substrate or electrode. The learned potential PET-MAD, with an electrostatic term of ours, relaxed 183 arrangements of a face on 1 cut between the layers of cations, with the inside held, and then 20 whole films. With its steps, r²SCAN+rVV10 relaxed 1 structure. No larger cell was searched, and no other phase unless the film fell into it. Every atom was free, with no symmetry. The other functionals' values are single points on that structure and on its crystal's. By our own marks, a film keeps its phase if at most a twentieth of its middle layers' bonds break, as few are new, and as vectors they lie within 0.28 Å of the crystal's on average. A bond that moves by over 1.2 Å counts as broken.", "known_errors": ["r²SCAN+rVV10's bare surface energies, as means over Wulff shapes, against 17 measured on oxides, nearly all by calorimetry on powders: 28% off on average (our mark is 25%), and 7 are too large in size; the changes between them are 79% off (mark 50%), and 37 of 49 go the right way. This missed our marks. The measurements disagree too: monoclinic ZrO2 has 3.45 J/m² by its heat of solution (Radha et al., 2009), and 1.93 by that of adsorbing water (Drazin and Castro, 2015).", "r²SCAN+rVV10's shifts of the outer atoms, against 18 from diffraction on TiO2, Al2O3, MgO and ZnO: 64% off on average (our mark is 40%), and 12 are too large in size; 16 of 18 have the right sign. This missed our marks.", "The crystals' ionisation energies in HSE06, one-shot or self-consistent, against 9 from photoemission on oxides and GaN: 7% off on average (our mark is 10%), and 3 are too large in size; the changes between them are 71% off (mark 50%), and 24 of 27 go the right way. This missed our marks.", "A search with twice the effort, from another seed, found a lower form, by over 0.02 J/m², in 0 of 40 bare films that keep their phase. The largest gain was 0.00 J/m², or 0% of their mean surface energy.", "The records give the forms so found, but a film with no such start may have missed as much.", "In PBEsol, Quantum ESPRESSO's energies for each area differ from VASP's by 1.1% on average, in 82 of our bare films.", "On average over the 27 of our bare ZnO films that had both, one-shot HSE06 differs from self-consistent HSE06 by 0.4% in the energy for each area, +0.32 eV (+5.0%) in the ionisation energy and +0.09 eV (+3.4%) in the gap."], "thickness_at_the_crystal's_density_nm": 1.29, "r²SCAN+rVV10_phase": "Of the 48 bonds that its middle has as cut, it has broken 0, and it has made 0 new. As vectors they lie 0.06 Å from the crystal's. The coordination there is 4.0. So it keeps its phase.", "energies": {"about": "The film's energy over that of its crystal, for the area of its two faces, so it's their mean.", "surface_energy_J_per_m2": {"r²SCAN+rVV10": 1.351, "r²SCAN": 1.167, "PBEsol": 1.047, "LDA": 1.22, "one-shot HSE06": 1.039, "spread_as_percent_of_the_main_value": 23}, "the_compound's_usual_phase": "wurtzite (P6₃mc)", "the_film's_energy_over_that_phase's_crystal_meV_per_cation": {"r²SCAN+rVV10": 306.6, "r²SCAN": 264.9, "PBEsol": 237.8, "LDA": 277.0, "one-shot HSE06": 235.9}}, "r²SCAN+rVV10_stress": {"about": "The film's stress beyond its crystal's, as the mean of its two faces. It's positive where a face would shrink, and x is along the cell's first axis.", "surface_stress_N_per_m": {"xx": -0.8, "yy": -0.3, "xy": 0.0}}, "r²SCAN+rVV10_polarisation": {"cations'_mean_shift_against_the_anions_along_x_y_and_the_normal_A": {"in_the_crystal": [0.624, 0.0, 0.0], "in_the_film's_middle": [0.624, 0.0, 0.001]}, "about_that_shift": "The film's is the crystal's, plus the mean change in each middle cation's offset from the centre of the 5 anions that are its nearest in the unstrained crystal.", "that_shift_in_the_middle_along_the_crystal's_as_percent_of_it": 100}, "levels_eV": {"the_top's_vacuum_over_the_bottom's": {"r²SCAN+rVV10": -0.01, "r²SCAN": -0.01, "PBEsol": -0.01, "LDA": -0.01}, "about_the_edges": "Against the vacuum beside each face. The film's own edges are its last filled and first empty levels, wherever in the film they lie. The crystal's edges are those of the bulk, placed by the mean potential at the middle layers' cations, so they leave out surface states and confinement.", "the_film's_own_edges": {"r²SCAN+rVV10": {"top": {"ionisation_energy": 6.26, "electron_affinity": 4.73}, "bottom": {"ionisation_energy": 6.27, "electron_affinity": 4.74}, "gap": 1.53}, "one-shot HSE06": {"top": {"ionisation_energy": 7.31, "electron_affinity": 4.45}, "bottom": {"ionisation_energy": 7.32, "electron_affinity": 4.47}, "gap": 2.86}}, "the_crystal's_edges": {"r²SCAN+rVV10": {"top": {"ionisation_energy": 6.27, "electron_affinity": 5.08}, "bottom": {"ionisation_energy": 6.28, "electron_affinity": 5.09}, "gap": 1.19}, "one-shot HSE06": {"top": {"ionisation_energy": 7.33, "electron_affinity": 4.75}, "bottom": {"ionisation_energy": 7.34, "electron_affinity": 4.76}, "gap": 2.58}}}, "r²SCAN+rVV10_structure": {"about": "Coordinations are Hoppe's effective ones, with their weighted bond lengths. An anion's charge is Bader's, with its hydrogens'. A face's anions are those down to 1.2 Å under its outer layer of cations.", "space_group_within_0.05_A": "Pca2_1", "its_cut_leaves_two_like_faces": true, "the_crystal": {"coordination": 4.0, "bond_A": 1.969, "bader_charge_e": 1.27, "anions": ["2 O on 4 cations at 1.97 Å, -1.27 e"]}, "layers_of_cations_from_the_top": {"coordination": [3.0, 4.0, 4.0, 4.0, 4.0, 4.0, 4.0, 3.0], "bond_A": [1.89, 1.967, 1.973, 1.97, 1.97, 1.973, 1.967, 1.89], "bader_charge_e": [1.22, 1.26, 1.26, 1.27, 1.27, 1.26, 1.26, 1.22]}, "spacings_between_them_A": [1.335, 1.693, 1.581, 1.644, 1.581, 1.694, 1.334], "their_changes_from_the_crystal's_percent": [-17.3, 4.8, -2.1, 1.8, -2.1, 4.8, -17.4], "each_face's_anions_and_any_foreign_ones_inside": {"top": ["2 O on 3 cations at 1.89 Å, -1.21 e"], "bottom": ["2 O on 3 cations at 1.89 Å, -1.21 e"]}, "cell_A": [[5.2, 0.0, 0.0], [0.0, 5.596, 0.0], [0.0, 0.0, 25.4]], "fractional_positions": {"O": "0.3774 0.8250 0.7234; 0.8774 0.1738 0.7234; 0.3785 0.3282 0.6591; 0.8785 0.6709 0.6591; 0.3808 0.8298 0.5962; 0.8808 0.1700 0.5961; 0.3806 0.3320 0.5315; 0.8806 0.6683 0.5315; 0.3815 0.8323 0.4685; 0.8814 0.1685 0.4684; 0.3830 0.3307 0.4038; 0.8830 0.6707 0.4038; 0.3814 0.8300 0.3409; 0.8814 0.1723 0.3408; 0.3802 0.3270 0.2766; 0.8802 0.6757 0.2766", "Zn": "0.5258 0.1273 0.7138; 0.0258 0.8715 0.7138; 0.9989 0.3397 0.6613; 0.4989 0.6594 0.6613; 0.0005 0.8360 0.5946; 0.5005 0.1638 0.5946; 0.5003 0.6656 0.5324; 0.0003 0.3346 0.5324; 0.0012 0.8348 0.4677; 0.5012 0.1659 0.4676; 0.5029 0.6646 0.4054; 0.0028 0.3366 0.4054; 0.0021 0.8412 0.3388; 0.5021 0.1612 0.3387; 0.5286 0.6293 0.2862; 0.0286 0.3735 0.2862"}}, "run_times": ["a crystal's r²SCAN+rVV10 relaxation in VASP, with steps from PET-MAD (4 atoms): 283 s on 8 vCPUs (AMD EPYC).", "a search of the faces with the learned potential PET-MAD, 2 runs (32 atoms): 92 to 106 s each on 16 vCPUs (Intel Xeon).", "a film's r²SCAN+rVV10 relaxation in VASP, with steps from PET-MAD (32 atoms): 647 s on 16 vCPUs (AMD EPYC).", "a film's single points in VASP, in r²SCAN+rVV10, r²SCAN, PBEsol and the LDA, with Bader's charges by critic2 (32 atoms): 864 s on 16 vCPUs (AMD EPYC).", "a film's one-shot HSE06 single point in VASP, after one in r²SCAN+rVV10 (32 atoms): 1,037 s on 16 vCPUs (Intel Xeon).", "a crystal's single points in VASP, in r²SCAN+rVV10, r²SCAN, PBEsol and the LDA, with Bader's charges by critic2, 2 runs (4 atoms): 226 to 258 s each on 8 vCPUs (AMD EPYC, Intel Xeon).", "a crystal's one-shot HSE06 single point in VASP, after one in r²SCAN+rVV10, 2 runs (4 atoms): 329 to 370 s each on 8 vCPUs (AMD EPYC, Intel Xeon)."]}